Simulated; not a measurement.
{"formula": "FePt5Sb", "space_group": "P4/mmm", "property": "relaxed structure and formation energy", "method": {"name": "r²SCAN", "program": "our DFT code", "known_error": "On magnetic metals in our tests, it missed measured formation enthalpies by 0.08 eV per atom and volumes by 2% on average. Its competing phases and elements may have used any of our builds. Put on one zero, their energies agreed within 0.13 meV per atom in nine of ten, but about one magnetic run in fifty ended in another state."}, "notes": ["A learned potential took the relaxation's first steps, and DFT finished it. No distortion of lower symmetry was looked for, except any that an order of spins or orbitals brings, so the crystal may be unstable against one.", "The values with spin–orbit coupling rest on a further run, with no atom moved and the spins started along c. All the others leave it out. In our tests on six compounds, our DFT code and VASP differed by 0.01 eV per atom on average in the coupling's effect on the formation energy.", "The hull is built from a list of measured and predicted phases of these elements, in the same method. Most of those were relaxed by a learned potential and then loosely by DFT, which in a few left the potential's cell as it was.", "In our tests the cohesive energies of 22 transition metals missed by 0.4 eV per atom on average, and a compound carries its elements' errors in proportion.", "The states at the Fermi level are averaged over about 0.1 eV.", "A label such as Pt1 counts that element's sites, in the structure's order.", "The formation energy is relative to ferromagnetic bcc Fe, fcc Pt and rhombohedral Sb.", "Our list of phases has no other structure of this formula, so none was compared.", "r²SCAN puts the magnetic metals Cr, Fe and Co too low in energy beside many of their compounds, so one that has been made can seem unstable, most of all where that element is among its competing phases. In our tests, the formation energies of CoSb, Co₂P, Zr₂Co, HfCo₂, FeGe, FeSi and Cr₃Si lay about 0.1 to 0.2 eV per atom above measured ones, but those of Pt's alloys with Cr or Fe (CrPt₃, FePt, FePt₃ and Fe₃Pt) lay about as far below.", "r²SCAN can give a metal moments that are too large, or that the real one lacks, and can choose the wrong order."], "values": {"formation_energy_eV_per_atom": -0.321, "energy_above_hull_meV_per_atom": 0, "cohesive_energy_eV_per_atom": 5.41, "band_gap_eV": 0.0, "states_at_fermi_level_per_eV_per_atom": 0.31, "unenhanced_sommerfeld_coefficient_mJ_per_K2_per_mol_of_atoms": 0.72, "density_g_per_cm3": 16.38, "volume_Å3_per_atom": 16.7, "magnetic_order": "antiferromagnetic", "kind_of_order_is_decided_in_this_method": true, "net_moment_μB_per_formula_unit": 0.0, "formation_energy_with_spin_orbit_eV_per_atom": -0.284, "band_gap_with_spin_orbit_eV": 0.0, "states_at_fermi_level_with_spin_orbit_per_eV_per_atom": 0.32, "dimensions_of_bonding": 3, "is_polar": false, "nearest_neighbours_Å": {"Pt–Sb": 2.71, "Fe–Pt": 2.74, "Pt–Pt": 2.74}, "neighbours": {"Fe": "12 Pt (8 at 2.74 and 4 at 2.79 Å) [cuboctahedron]", "Pt1": "8 Pt at 2.74 Å and 4 Fe at 2.79 Å [cuboctahedron]", "Pt2": "2 Sb at 2.71 Å, 2 Fe at 2.74 Å and 6 Pt (2 at 2.74 and 4 at 2.79 Å)", "Sb": "8 Pt at 2.71 Å [distorted cube]"}, "shortest_distances_of_other_pairs_Å": {"Fe–Fe": 3.94, "Sb–Sb": 3.94}, "lowest_mixture_of_other_formulas": [{"formula": "FePt3", "space_group": "Pm-3m", "share_of_atoms": 0.571, "formation_energy_eV_per_atom": -0.297, "structure_is_from": "the Materials Project"}, {"formula": "Pt5Sb2", "space_group": "Cmcm", "share_of_atoms": 0.25, "formation_energy_eV_per_atom": -0.302, "structure_is_by_analogy": true}, {"formula": "Pt3Sb2", "space_group": "R32", "share_of_atoms": 0.179, "formation_energy_eV_per_atom": -0.387, "structure_is_from": "our own calculations"}], "energy_above_that_mixture_meV_per_atom": -6}, "structure": {"cell": {"a": 3.941, "c": 7.527}, "sites": [["Fe", "1a", 0, 0, 0], ["Pt", "1c", 0.5, 0.5, 0], ["Pt", "4i", 0, 0.5, 0.2538], ["Sb", "1d", 0.5, 0.5, 0.5]], "relaxed_in": "r²SCAN", "before_relaxation": {"source": "a calculated one from the Alexandria database", "space_group": "P4/mmm", "cell": {"a": 3.961, "c": 7.622}, "sites": [["Fe", "1a", 0, 0, 0], ["Pt", "1c", 0.5, 0.5, 0], ["Pt", "4i", 0, 0.5, 0.2537], ["Sb", "1d", 0.5, 0.5, 0.5]]}}, "run_times": {"relaxation_and_ground_state": ["The learned potential PET-OMat, first guess at the structure, which DFT may not use (7 atoms): 10 s on 4 vCPUs (AMD EPYC).", "Our DFT code, r²SCAN single point, 10 runs: from 8 s (7 atoms, 384 k-points, light settings) to 42 s (7 atoms, 810 k-points, spin-polarised) on 4 vCPUs (AMD EPYC), summing to 2.9 min.", "Our DFT code, r²SCAN single point, 3 runs (14 atoms, spin-polarised): from 14 s (192 k-points, light settings) to 21 s (392 k-points) on 16 vCPUs (AMD EPYC), summing to 49 s.", "Our DFT code, r²SCAN relaxation, 2 runs (7 atoms, spin-polarised): 11 s (384 k-points, 5 steps) and 14 s (810 k-points, 4 steps) on 16 vCPUs (AMD EPYC).", "Our DFT code, r²SCAN single point with band energies (14 atoms, 392 k-points, bands at 111 k-points, spin-polarised): 37 s on 16 vCPUs (AMD EPYC).", "Our DFT code, r²SCAN single point with density of states (14 atoms, 98 k-points, 784-point k-mesh for the density of states, spin-polarised): 20 s on 16 vCPUs (AMD EPYC).", "Our DFT code, r²SCAN+SOC single point with density of states (14 atoms, 98 k-points, 784-point k-mesh for the density of states): 67 s on 16 vCPUs (AMD EPYC).", "Together these used 65 vCPU-minutes."]}}